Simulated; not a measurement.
{"formula": "HfZr3Ru4", "space_group": "R-3m", "property": "surface energy and work function", "of": {"face": "(1 0 -1 1)", "termination": "half a plane of Hf, with Ru at 0.49 Å beneath it as cut"}, "method": {"name": "r²SCAN on a slab", "program": "dft", "known_error": "In our r²SCAN tests, work functions were 0.2 eV too low on average and up to 0.7 (37 faces of 16 crystals), and five elements' mean surface energies within 21% of measurement; compounds' are untested."}, "notes": ["The surface stress is rough: in our test on one face of a metal, it went from 0.8 to 1.9 N/m with the mesh and the thickness.", "The cut leaves half of one plane on each side, and a face that ends in a whole plane can have very different values.", "The slab is bare and stoichiometric. A learned potential (PET-OMat) chose its cut and starting positions, from which r²SCAN relaxed it. A reconstruction may have been missed, and no other thickness was tried.", "The values leave out spin–orbit coupling."], "structure": {"cell": {"a": 4.599, "c": 22.531}, "sites": [["Hf", "3a", 0, 0, 0], ["Zr", "3b", 0, 0, 0.5], ["Zr", "6c", 0, 0, 0.2505], ["Ru", "6c", 0, 0, 0.1246], ["Ru", "6c", 0, 0, 0.3746]], "relaxed_in": "r²SCAN", "starting_structure": "a guess, made by putting other elements into another crystal's structure, and relaxing or resizing it with learned potentials", "slab": {"atoms": 48, "thickness_A": 11.8, "surface_cell": {"a": 7.97, "b": 9.2, "gamma": 73.2}}}, "values": {"surface_energy_J_per_m2": 2.64, "work_function_eV": 3.44, "tensile_surface_stress_averaged_over_directions_N_per_m": 1.9, "outer_atoms_move_out_from_slab_middle_A": {"Hf": -0.23}}, "ground_state": {"method": "r²SCAN", "program": "dft", "energy_above_hull_meV_per_atom": 0, "magnetic_order": "none"}, "notes_on_the_results": {"notes": ["The cut breaks 22.8 Zr–Ru (2.82 Å), 14.3 Ru–Ru (3.24 to 3.26 Å), 11.4 Hf–Ru (2.81 Å), 8.6 Hf–Zr (3.25 Å) and 5.7 Zr–Zr (3.26 Å) bonds per nm², for the two new faces together.", "Another cut of this face gives 2.64 J/m², as the mean of its two sides.", "Another cut of this face gives 2.63 J/m²."]}, "run_times": {"this_property": ["The learned potential PET-OMat, first guess at the structure, which DFT may not use (8 atoms): 8 s on 4 vCPUs (AMD EPYC).", "The learned potential PET-OMat, screening and relaxations of candidate slabs, 3 runs (at most 112 atoms): from 30 s (1 face) to 2.4 min (15 faces) on 16 vCPUs (AMD EPYC), summing to 3.5 min.", "r²SCAN relaxation in a fixed cell, 7 runs (cell with vacuum): from 32 s (16 atoms, 64 k-points, 5 steps) to 4.0 min (48 atoms, 20 k-points, 5 steps) on 16 vCPUs, summing to 11 min.", "r²SCAN single point, 8 runs: from 68 s (40 atoms, 49 k-points, cell with vacuum) to 2.4 min (48 atoms, 42 k-points, cell with vacuum) on 16 vCPUs, summing to 14 min.", "r²SCAN single point, 4 runs: from 97 s (16 atoms, 144 k-points, cell with vacuum) to 3.5 min (8 atoms, 1,421 k-points) on 4 vCPUs (Intel Xeon), summing to 11 min.", "Together these used 8.4 vCPU-hours.", "These runs were for 7 cuts of its faces together."]}}